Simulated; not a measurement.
{"formula": "Pb3MgTa2O9", "space_group": "P-3m1", "property": "orbital make-up of the electronic states", "method": {"name": "r²SCAN, with Löwdin's projections of the states", "program": "our DFT code", "known_error": "In our tests on 61 crystals, our DFT code and VASP agreed within 0.05 eV on a centre and 1 point on a share nine times in ten, but another choice of orbitals often changes a share by 10 to 60% of itself, and typically moves a centre by 0.1 eV, or by 0.3 for an early metal's d and 0.7 for a metal's p."}, "notes": ["Our DFT code projects the states on free atoms' orbitals, made orthogonal by Löwdin's method, and our own script averages over energy, so counts and shares are approximate.", "A shell's centre is the mean energy of the middle 80% of its filled states, over all its element's atoms, and its marks are the means around their 10% and 90% points. Its count includes its share of the bonds, so a formally empty shell has one too.", "What a shell has below the lowest energy that is counted, as in the 2s bands of N, O and F, is left out, so its count can be short.", "Energies are from the valence-band top, and states are counted down to −12 eV, or −17 for Pb 6s. A shell may have gaps between its marks, so its centre is a mean and needn't be a level. Weight in a distant band can pull a mark far out, and the centre too.", "The shares of the highest filled and the lowest empty state are means over any states that are degenerate with them. Those within 0.3 eV can differ, since a flatter band nearby can outweigh that state.", "The rest of the states lies in shells that aren't named, such as most elements' outer s, or in no orbital, as between the atoms. Most metals' empty p shells aren't projected on, so their neighbours' counts and shares take in part of that weight.", "These states are calculated without spin–orbit coupling, which would split Pb 6p and Ta 5d.", "The remaining notes are on the crystal's structure and ground state.", "In a wide-gap oxide of Ti, V, Nb, Ta, Mo or W, the gap in r²SCAN is typically 0 to 15% below the measured edge of absorption, by our tests.", "With spin–orbit coupling a gap in r²SCAN is usually too narrow, so it needn't be nearer the real one than the gap without."], "structure": {"cell": {"a": 5.688, "c": 6.991}, "sites": [["Pb", "1a", 0, 0, 0], ["Pb", "2d", "1/3", "2/3", 0.347], ["Mg", "1b", 0, 0, 0.5], ["Ta", "2d", "1/3", "2/3", 0.8239], ["O", "3e", 0.5, 0, 0], ["O", "6i", 0.1701, 0.8299, 0.6719]], "relaxed_in": "r²SCAN", "starting_structure": "a calculated one from the Open Quantum Materials Database"}, "values": {"filled_shells": {"Pb 6s": {"electrons_per_atom": 1.9, "centre_eV": -5.75, "lower_mark_eV": -7.4, "upper_mark_eV": -1.0}, "Pb 6p": {"electrons_per_atom": 0.8, "centre_eV": -3.18, "lower_mark_eV": -5.0, "upper_mark_eV": -1.2}, "Ta 5d": {"electrons_per_atom": 2.4, "centre_eV": -3.84, "lower_mark_eV": -6.1, "upper_mark_eV": -1.9}, "O 2p": {"electrons_per_atom": 5.0, "centre_eV": -2.25, "lower_mark_eV": -4.8, "upper_mark_eV": -0.6}}, "shares_within_0.3_eV_of_the_valence_band_top_percent": {"O 2p": 92, "Pb 6s": 6, "Pb 6p": 1, "the rest": 1}, "shares_within_0.3_eV_of_the_conduction_band_bottom_percent": {"Pb 6p": 76, "O 2p": 5, "Ta 5d": 4, "the rest": 15}, "shares_of_the_highest_filled_state_percent": {"O 2p": 76, "Pb 6s": 22, "the rest": 1}, "shares_of_the_lowest_empty_state_percent": {"Pb 6p": 80, "O 2p": 2, "Ta 5d": 2, "the rest": 17}}, "ground_state": {"method": "r²SCAN", "program": "our DFT code", "energy_above_hull_meV_per_atom": 37, "magnetic_order": "none"}, "run_times": {"this_property": ["Our DFT code, r²SCAN single point with density of states (15 atoms, 100 k-points, 968-point k-mesh for the density of states): 14 s on 16 vCPUs (Intel Xeon)."]}}